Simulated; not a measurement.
{"material": "Pt₇Cu on AlGaAs₂(001)", "family": "metallic compounds on III–V and II–VI semiconductors", "design": {"semiconductor": "AlGaAs2", "face": "(001)", "contact": "Pt7Cu"}, "name": "Pt₇Cu on AlGaAs₂(001)", "semiconductor": "AlGaAs2", "semiconductor_face": "(001)", "contact": "Pt7Cu", "contact_structure": "relaxed from COD 9017665", "contact_space_group": "Fm-3m", "spin": "none, so any magnetic order is left out", "terminating_element": null, "segregated_element": null, "method": "Periodic cells of alternating semiconductor and contact, each with two interfaces and its own orientation of the contact, which takes the strain. The learned potential PET-MAD chose each cell's endings and arrangement. Our DFT code then relaxed all but the semiconductor's middle in r²SCAN (with that build's own PAW datasets, at 570 eV). That build's own runs of the bulk crystals set its energies and levels against tables of the crystals' lattices, energies of formation and HSE06 band edges. Those tables and the comparison with measurements were made beforehand, with older builds of our DFT code. A barrier joins r²SCAN's Fermi level to the bulk's HSE06 band edges through the electrostatic potential in that middle, with spin–orbit coupling in the valence edge. It and the interface energy are means of the cell's two interfaces. The interface energy is against the bulk semiconductor and the strained contact, whose strain energy is the learned potential's, at the chemical potentials given, which are in the middle of any range that is left free, and against the pure element for any added atoms. That with no reservoir has each cell at the potentials that favour it least, of those that the two crystals allow with the difference between the two mixed elements held as given. A relaxation has settled once its forces are under 0.12 eV/Å and the next step promises under 0.03 eV, or once they are under 0.35 eV/Å and two steps have gained under 0.03 eV.", "check_against_measurements": {"summary": "This method failed its comparison with measurements on such contacts. Against 47 published barriers of cleanly laid contacts on III–V crystals, nearly all pure metals and two on an antimony-covered face, it was 0.30 eV off (root mean square), and 0.19 eV too low on average. The difference between two contacts on one crystal was 0.22 eV off, which is worse than the 0.17 eV of predicting none, though the difference between two semiconductors under one metal did beat that. These compounds, the ordered alloys and interface energies are unchecked. So these values are this method's, and aren't known to be a real contact's.", "properties": {}}, "notes": ["arsenic's chemical potential is against its layers as r²SCAN relaxed them, which lie much further apart than in grey arsenic", "every interface is clean and at 0 K; the search lets the outer 3 to 4 Å of each crystal mix, which for a reactive metal can take up most or all of the contact, as that may be only 11 Å thick", "the search is short and can miss the lowest arrangement, and the barriers have no image lowering or band bending", "the k-mesh is shifted to leave out the zone's centre, so states at a band's very edge aren't sampled; a negative barrier means that the Fermi level lies in the band, and its size is rough", "VASP supplied the band edges' small steps from the k-mesh to the true extrema, and the spin–orbit shift", "the two mixed elements' chemical potentials differ as the energies of formation of AlAs and GaAs do, or as nearly as the contact allows", "AlGaAs₂ is an ordered crystal, which stands for the alloy with equal parts", "a parent compound's calculated gap is 0.2 to 0.4 eV too narrow, so this crystal's is probably narrower than the real alloy's"], "caution": "Some of these results are doubtful; see the notes after them.", "electron_barrier_eV": 0.99, "hole_barrier_eV": 0.75, "hse06_band_gap_eV": 1.74, "interface_energy_J_per_m2": null, "interface_energy_with_no_reservoir_J_per_m2": null, "values_are": "means over the cells", "cells_without_a_result": 0, "barrier_standard_error_eV": 0.1, "barrier_standard_error_is": "from the 0.14 eV by which such a contact's cells usually scatter", "chemical_potentials_against_the_elements_eV": {"Al": -0.79, "Ga": -0.45, "As": -0.45, "Pt": -0.05, "Cu": -0.36}, "cells": [{"contact_face": "(111)", "contact_strains_percent": [2.9, -1.0], "area_angstrom2": 80.6, "formula": "Al25As42Cu9Ga20Pt75", "electron_barrier_eV": 0.96, "hole_barrier_eV": 0.78, "interface_energy_J_per_m2": null, "rough_electron_barriers_at_the_semiconductors_upper_and_lower_faces_from_the_field_in_its_middle_eV": [0.88, 1.04], "k_mesh": [6, 2, 1], "largest_force_eV_per_angstrom": 0.066, "relaxation_settled": true, "thickest_mixed_layer_angstrom": 3.1, "contact_atoms": 84, "contact_atoms_over_3.6_angstrom_from_the_semiconductors": 42, "structure_from_the_learned_potential": {"lattice_angstrom": [[4.015, 4.015, 0.0], [-12.044, 8.029, 0.0], [0.169, -0.912, 39.859]], "species": ["Pt", "Pt", "Cu", "Pt", "Pt", "Pt", "Pt", "Pt", "Cu", "Pt", "Pt", "Cu", "Al", "Pt", "Al", "Pt", "Pt", "Pt", "Pt", "Pt", "Pt", "Pt", "Pt", "Pt", "As", "Al", "Al", "Pt", "Pt", "Al", "As", "As", "As", "As", "As", "As", "Ga", "Ga", "Ga", "Ga", "Ga", "As", "As", "As", "As", "As", "Al", "Al", "Al", "Al", "Al", "As", "As", "As", "As", "As", "Ga", "Ga", "Ga", "Ga", "Ga", "As", "As", "As", "As", "As", "Al", "Al", "Al", "Al", "Al", "As", "As", "As", "As", "As", "Ga", "Ga", "Ga", "Ga", "Ga", "As", "As", "As", "As", "As", "Al", "Al", "Al", "Al", "Al", "As", "As", "As", "As", "As", "Ga", "Ga", "Ga", "Ga", "Ga", "Pt", "Pt", "As", "As", "As", "Pt", "As", "Pt", "As", "Pt", "Pt", "Pt", "Pt", "Pt", "Pt", "Pt", "Al", "Pt", "Al", "Al", "Al", "Al", "Pt", "Cu", "Pt", "Pt", "Pt", "Pt", "Pt", "Cu", "Pt", "Pt", "Pt", "Cu", "Pt", "Pt", "Pt", "Pt", "Pt", "Pt", "Pt", "Pt", "Pt", "Pt", "Pt", "Pt", "Cu", "Cu", "Cu", "Pt", "Pt", "Pt", "Pt", "Pt", "Pt", "Pt", "Pt", "Pt", "Pt", "Pt", "Pt", "Pt", "Pt", "Pt", "Pt", "Pt", "Pt", "Pt", "Pt", "Pt"], "cartesian_positions_angstrom": [[-7.964, 10.171, -14.53], [-0.64, 0.789, -14.482], [-5.3, 9.513, -14.439], [0.613, 5.416, -14.451], [-1.406, 3.444, -14.424], [-6.642, 4.766, -14.336], [-2.038, 6.076, -14.352], [-9.976, 8.27, -14.394], [1.324, 2.802, -14.441], [-4.672, 6.772, -14.317], [-7.312, 7.48, -14.313], [-4.016, 4.161, -14.219], [-5.76, 7.872, -12.294], [-6.495, 10.699, -12.29], [0.79, 1.108, -12.299], [2.943, 3.201, -12.289], [-1.859, 1.825, -12.241], [-8.022, 5.743, -12.105], [-0.477, 6.639, -12.117], [0.179, 3.62, -12.124], [-3.137, 7.215, -12.037], [-8.268, 8.606, -12.024], [-5.306, 5.345, -11.826], [-2.464, 4.502, -11.865], [1.75, 4.234, -10.423], [-9.44, 7.46, -10.225], [-1.99, 6.138, -10.131], [-6.029, 9.135, -10.024], [-10.045, 9.801, -10.05], [-2.038, 2.862, -10.028], [-5.865, 6.534, -9.797], [-0.002, 6.128, -8.593], [-7.985, 9.852, -8.612], [-0.022, 2.019, -8.627], [-8.053, 5.921, -8.545], [-3.879, 6.061, -8.434], [-8.066, 12.013, -7.21], [0.049, 4.031, -7.153], [-4.015, 4.019, -7.06], [-8.089, 7.986, -7.051], [-3.983, 7.997, -6.99], [-10.104, 8.014, -5.687], [-1.978, 8.044, -5.621], [-6.04, 8.02, -5.664], [2.025, 4.007, -5.695], [-1.973, 4.025, -5.691], [-6.022, 10.037, -4.256], [-2.007, 6.022, -4.256], [-6.022, 6.022, -4.256], [-10.037, 10.037, -4.256], [-2.007, 2.007, -4.256], [-8.029, 6.022, -2.844], [-0.0, 6.022, -2.844], [-4.015, 6.022, -2.844], [-8.029, 10.037, -2.844], [0.0, 2.007, -2.844], [-8.029, 8.029, -1.422], [-4.015, 4.015, -1.422], [-4.015, 8.029, -1.422], [0.0, 0.0, -1.422], [0.0, 4.015, -1.422], [-10.037, 8.029, -0.0], [-2.007, 8.029, -0.0], [-6.022, 8.029, -0.0], [2.007, 4.015, -0.0], [-2.007, 4.015, -0.0], [-6.022, 10.037, 1.411], [-2.007, 6.022, 1.411], [-6.022, 6.022, 1.411], [-10.037, 10.037, 1.411], [-2.007, 2.007, 1.411], [-8.029, 6.022, 2.822], [-0.0, 6.022, 2.822], [-4.015, 6.022, 2.822], [-8.029, 10.037, 2.822], [0.0, 2.007, 2.822], [-8.029, 8.029, 4.245], [-4.015, 4.015, 4.245], [-4.015, 8.029, 4.245], [0.0, 0.0, 4.245], [0.0, 4.015, 4.245], [-10.036, 8.007, 5.665], [-2.001, 8.058, 5.671], [-6.031, 8.019, 5.697], [2.016, 4.002, 5.683], [-2.012, 4.013, 5.66], [-2.024, 6.037, 7.031], [-2.009, 2.013, 7.07], [-9.98, 9.999, 7.074], [-6.055, 10.035, 7.105], [-6.02, 6.021, 7.14], [0.036, 2.033, 8.443], [-0.045, 5.984, 8.461], [-8.069, 5.936, 8.518], [-3.951, 6.094, 8.541], [-8.036, 10.028, 8.573], [-4.007, 4.008, 9.794], [3.719, 4.121, 9.883], [-7.771, 7.913, 9.918], [0.098, 3.99, 9.958], [-4.132, 8.05, 10.155], [1.875, 4.525, 11.563], [-6.032, 7.563, 11.595], [-1.726, 2.969, 11.668], [-6.176, 5.14, 11.783], [-9.784, 10.082, 11.849], [-7.687, 11.55, 12.196], [-0.436, 5.598, 12.228], [-3.92, 4.106, 12.222], [-5.956, 9.845, 12.287], [-8.701, 7.932, 12.358], [-1.099, 2.544, 13.989], [-6.963, 6.234, 14.01], [-2.136, 5.323, 13.998], [1.571, 1.647, 14.098], [-5.056, 8.412, 14.144], [0.766, 4.57, 14.168], [-4.528, 5.926, 14.279], [-7.618, 9.716, 14.313], [3.294, 4.047, 14.421], [-2.595, 7.822, 14.389], [-3.604, 3.072, 14.508], [-9.675, 7.276, 14.617], [-1.345, 6.733, 16.29], [-0.704, 4.054, 16.366], [-3.399, 4.732, 16.379], [1.961, 3.371, 16.417], [0.024, 1.399, 16.417], [-6.695, 8.056, 16.421], [-8.641, 6.029, 16.438], [-6.04, 5.403, 16.483], [-4.049, 7.368, 16.454], [-9.312, 8.796, 16.496], [-2.619, 2.035, 16.494], [-7.353, 10.778, 16.632], [-7.791, 9.17, 18.764], [-2.456, 7.829, 18.717], [-1.134, 2.511, 18.742], [-7.124, 6.51, 18.756], [-1.791, 5.17, 18.676], [3.552, 3.857, 18.733], [-9.791, 7.184, 18.75], [-4.452, 5.827, 18.751], [0.869, 4.509, 18.728], [-5.124, 8.506, 18.756], [-3.823, 3.169, 18.698], [1.548, 1.837, 18.761], [-8.248, 7.625, 20.971], [-2.909, 6.281, 20.967], [2.416, 4.966, 20.945], [-3.562, 8.945, 20.984], [-2.275, 3.619, 20.976], [-8.938, 10.33, 20.957], [-5.566, 6.937, 21.009], [-0.278, 5.632, 20.966], [-10.942, 8.31, 20.973], [-6.243, 9.634, 20.969], [-4.924, 4.269, 20.988], [0.396, 2.964, 20.96], [-8.698, 6.096, 23.184], [-3.382, 4.736, 23.233], [1.951, 3.419, 23.149], [-4.028, 7.411, 23.25], [-2.751, 2.063, 23.192], [-9.376, 8.775, 23.171], [-6.689, 8.072, 23.19], [-1.378, 6.758, 23.252], [-0.056, 1.416, 23.175], [-6.046, 5.41, 23.267], [-0.742, 4.08, 23.207], [-7.36, 10.795, 23.158]]}, "structure_relaxed_in_r2scan": {"lattice_angstrom": [[4.015, 4.015, 0.0], [-12.044, 8.029, 0.0], [0.119, -0.898, 39.716]], "species": ["Pt", "Pt", "Cu", "Pt", "Pt", "Pt", "Pt", "Pt", "Cu", "Pt", "Pt", "Cu", "Al", "Pt", "Al", "Pt", "Pt", "Pt", "Pt", "Pt", "Pt", "Pt", "Pt", "Pt", "As", "Al", "Al", "Pt", "Pt", "Al", "As", "As", "As", "As", "As", "As", "Ga", "Ga", "Ga", "Ga", "Ga", "As", "As", "As", "As", "As", "Al", "Al", "Al", "Al", "Al", "As", "As", "As", "As", "As", "Ga", "Ga", "Ga", "Ga", "Ga", "As", "As", "As", "As", "As", "Al", "Al", "Al", "Al", "Al", "As", "As", "As", "As", "As", "Ga", "Ga", "Ga", "Ga", "Ga", "As", "As", "As", "As", "As", "Al", "Al", "Al", "Al", "Al", "As", "As", "As", "As", "As", "Ga", "Ga", "Ga", "Ga", "Ga", "Pt", "Pt", "As", "As", "As", "Pt", "As", "Pt", "As", "Pt", "Pt", "Pt", "Pt", "Pt", "Pt", "Pt", "Al", "Pt", "Al", "Al", "Al", "Al", "Pt", "Cu", "Pt", "Pt", "Pt", "Pt", "Pt", "Cu", "Pt", "Pt", "Pt", "Cu", "Pt", "Pt", "Pt", "Pt", "Pt", "Pt", "Pt", "Pt", "Pt", "Pt", "Pt", "Pt", "Cu", "Cu", "Cu", "Pt", "Pt", "Pt", "Pt", "Pt", "Pt", "Pt", "Pt", "Pt", "Pt", "Pt", "Pt", "Pt", "Pt", "Pt", "Pt", "Pt", "Pt", "Pt", "Pt", "Pt"], "cartesian_positions_angstrom": [[-8.019, 10.144, -14.478], [-0.658, 0.782, -14.437], [-5.358, 9.505, -14.429], [0.594, 5.423, -14.455], [-1.442, 3.424, -14.417], [-6.676, 4.765, -14.321], [-2.07, 6.06, -14.328], [-10.021, 8.23, -14.364], [1.281, 2.81, -14.465], [-4.711, 6.779, -14.304], [-7.356, 7.454, -14.306], [-4.05, 4.148, -14.285], [-5.82, 7.915, -12.296], [-6.571, 10.73, -12.247], [0.82, 1.237, -12.299], [2.86, 3.196, -12.297], [-1.881, 1.859, -12.238], [-8.078, 5.77, -12.083], [-0.51, 6.682, -12.137], [0.09, 3.77, -12.177], [-3.16, 7.244, -12.075], [-8.34, 8.623, -12.054], [-5.359, 5.424, -11.846], [-2.53, 4.532, -11.859], [1.675, 4.226, -10.458], [-9.436, 7.457, -10.222], [-1.984, 6.189, -10.147], [-6.023, 9.138, -9.996], [-9.999, 9.786, -9.976], [-2.054, 2.872, -10.023], [-5.845, 6.557, -9.771], [-0.011, 6.132, -8.57], [-7.953, 9.869, -8.56], [-0.023, 2.019, -8.624], [-8.028, 5.911, -8.544], [-3.843, 6.062, -8.42], [-8.047, 12.019, -7.2], [0.051, 4.027, -7.147], [-4.013, 4.019, -7.05], [-8.06, 7.967, -7.054], [-3.972, 8.001, -6.986], [-10.084, 8.016, -5.682], [-1.971, 8.047, -5.616], [-6.025, 8.018, -5.655], [2.029, 4.01, -5.693], [-1.968, 4.021, -5.685], [-6.022, 10.037, -4.256], [-2.007, 6.022, -4.256], [-6.022, 6.022, -4.256], [-10.037, 10.037, -4.256], [-2.007, 2.007, -4.256], [-8.029, 6.022, -2.844], [0.0, 6.022, -2.844], [-4.015, 6.022, -2.844], [-8.029, 10.037, -2.844], [0.0, 2.007, -2.844], [-8.029, 8.029, -1.422], [-4.015, 4.015, -1.422], [-4.015, 8.029, -1.422], [0.0, 0.0, -1.422], [0.0, 4.015, -1.422], [-10.037, 8.029, 0.0], [-2.007, 8.029, 0.0], [-6.022, 8.029, 0.0], [2.007, 4.015, 0.0], [-2.007, 4.015, 0.0], [-6.022, 10.037, 1.411], [-2.007, 6.022, 1.411], [-6.022, 6.022, 1.411], [-10.037, 10.037, 1.411], [-2.007, 2.007, 1.411], [-8.029, 6.022, 2.822], [0.0, 6.022, 2.822], [-4.015, 6.022, 2.822], [-8.029, 10.037, 2.822], [0.0, 2.007, 2.822], [-8.029, 8.029, 4.245], [-4.015, 4.015, 4.245], [-4.015, 8.029, 4.245], [0.0, 0.0, 4.245], [0.0, 4.015, 4.245], [-10.039, 8.071, 5.662], [-1.997, 8.085, 5.673], [-6.027, 8.047, 5.686], [2.023, 4.062, 5.69], [-1.994, 4.062, 5.653], [-1.999, 6.073, 7.051], [-1.943, 2.093, 7.082], [-9.982, 10.072, 7.096], [-6.052, 10.087, 7.07], [-6.003, 6.057, 7.143], [0.069, 2.137, 8.549], [0.023, 6.159, 8.436], [-8.076, 6.03, 8.469], [-3.929, 6.143, 8.562], [-8.015, 10.128, 8.556], [-4.011, 4.116, 9.92], [3.856, 4.174, 9.987], [-7.827, 8.023, 9.888], [0.482, 4.213, 9.832], [-4.207, 8.142, 10.079], [2.034, 4.594, 11.658], [-6.078, 7.545, 11.513], [-2.012, 3.111, 11.87], [-6.392, 5.162, 11.63], [-9.565, 10.145, 11.944], [-7.53, 11.598, 12.312], [-0.482, 5.33, 12.147], [-4.412, 3.93, 12.356], [-5.925, 9.734, 12.322], [-8.784, 7.844, 12.282], [-1.13, 2.306, 14.014], [-6.99, 6.136, 13.931], [-2.204, 5.144, 13.976], [1.561, 1.598, 14.114], [-5.04, 8.299, 14.152], [0.656, 4.4, 14.161], [-4.564, 5.821, 14.312], [-7.648, 9.573, 14.28], [3.211, 3.864, 14.449], [-2.535, 7.693, 14.292], [-3.613, 2.914, 14.488], [-9.691, 7.187, 14.59], [-1.362, 6.577, 16.255], [-0.743, 3.924, 16.395], [-3.416, 4.6, 16.391], [1.909, 3.245, 16.43], [0.024, 1.258, 16.393], [-6.684, 7.934, 16.393], [-8.614, 5.917, 16.39], [-6.032, 5.267, 16.454], [-4.034, 7.266, 16.428], [-9.294, 8.696, 16.465], [-2.62, 1.888, 16.463], [-7.306, 10.679, 16.587], [-7.821, 9.104, 18.718], [-2.493, 7.767, 18.676], [-1.164, 2.432, 18.684], [-7.154, 6.431, 18.682], [-1.839, 5.107, 18.663], [3.512, 3.774, 18.679], [-9.811, 7.116, 18.706], [-4.491, 5.769, 18.711], [0.823, 4.439, 18.675], [-5.172, 8.444, 18.671], [-3.862, 3.095, 18.635], [1.515, 1.75, 18.691], [-8.298, 7.595, 20.899], [-2.969, 6.255, 20.915], [2.358, 4.929, 20.862], [-3.615, 8.922, 20.895], [-2.332, 3.581, 20.892], [-8.979, 10.282, 20.879], [-5.62, 6.911, 20.919], [-0.339, 5.597, 20.878], [-11.001, 8.263, 20.889], [-6.29, 9.596, 20.899], [-4.973, 4.24, 20.913], [0.343, 2.921, 20.876], [-8.767, 6.08, 23.083], [-3.44, 4.717, 23.142], [1.913, 3.396, 23.04], [-4.091, 7.4, 23.144], [-2.815, 2.037, 23.069], [-9.447, 8.753, 23.076], [-6.758, 8.047, 23.091], [-1.442, 6.729, 23.148], [-0.111, 1.383, 23.063], [-6.108, 5.389, 23.172], [-0.791, 4.047, 23.1], [-7.417, 10.766, 23.101]]}}, {"contact_face": "(100)", "contact_strains_percent": [2.9, 2.9], "area_angstrom2": 64.5, "formula": "Al21As32Cu6Ga19Pt50", "electron_barrier_eV": 1.01, "hole_barrier_eV": 0.73, "interface_energy_J_per_m2": null, "rough_electron_barriers_at_the_semiconductors_upper_and_lower_faces_from_the_field_in_its_middle_eV": [0.89, 1.13], "k_mesh": [4, 4, 1], "largest_force_eV_per_angstrom": 0.056, "relaxation_settled": true, "thickest_mixed_layer_angstrom": 1.9, "contact_atoms": 56, "contact_atoms_over_3.6_angstrom_from_the_semiconductors": 28, "structure_from_the_learned_potential": {"lattice_angstrom": [[8.029, 0.0, 0.0], [0.0, 8.029, 0.0], [0.184, 3.773, 38.152]], "species": ["Pt", "Pt", "Pt", "Pt", "Cu", "Cu", "Pt", "Pt", "Ga", "Ga", "Pt", "Pt", "Pt", "Pt", "Pt", "Pt", "Pt", "Pt", "Al", "Al", "Al", "Al", "As", "As", "As", "As", "Ga", "Ga", "Ga", "Ga", "As", "As", "As", "As", "Al", "Al", "Al", "Al", "As", "As", "As", "As", "Ga", "Ga", "Ga", "Ga", "As", "As", "As", "As", "Al", "Al", "Al", "Al", "As", "As", "As", "As", "Ga", "Ga", "Ga", "Ga", "As", "As", "As", "As", "Al", "Al", "Al", "Al", "As", "As", "As", "As", "Ga", "Ga", "Ga", "Ga", "As", "As", "As", "As", "Al", "Al", "Al", "Al", "Al", "Ga", "Pt", "Pt", "Pt", "Pt", "Pt", "Pt", "Pt", "Pt", "Cu", "Cu", "Pt", "Pt", "Pt", "Pt", "Pt", "Pt", "Pt", "Pt", "Pt", "Pt", "Pt", "Pt", "Pt", "Pt", "Cu", "Cu", "Pt", "Pt", "Pt", "Pt", "Pt", "Pt", "Pt", "Pt", "Pt", "Pt", "Pt", "Pt", "Pt", "Pt"], "cartesian_positions_angstrom": [[3.812, 4.266, -13.932], [7.827, 0.248, -13.926], [1.818, 2.202, -13.921], [5.833, 6.218, -13.92], [1.882, 6.214, -13.943], [5.896, 2.198, -13.944], [7.887, 4.279, -13.842], [3.872, 0.266, -13.835], [3.83, 2.3, -12.282], [7.845, 6.31, -12.281], [7.814, 2.207, -11.98], [3.801, 6.222, -11.978], [5.626, 3.994, -11.927], [1.61, 8.006, -11.922], [1.982, 4.102, -11.83], [5.998, 0.085, -11.826], [7.735, 4.663, -10.439], [3.721, 0.654, -10.441], [1.682, 2.106, -10.301], [5.699, 6.119, -10.298], [6.054, 2.129, -10.177], [2.038, 6.141, -10.176], [3.976, 6.12, -8.534], [7.991, 2.106, -8.534], [0.13, 6.058, -8.477], [4.148, 2.043, -8.476], [3.974, 4.116, -7.138], [7.989, 0.102, -7.138], [4.032, 0.054, -7.057], [0.017, 4.07, -7.056], [6.035, -0.002, -5.649], [6.0, 4.019, -5.688], [1.986, 0.004, -5.688], [2.02, 4.013, -5.649], [6.022, 6.022, -4.256], [6.022, 2.007, -4.256], [2.007, 6.022, -4.256], [2.007, 2.007, -4.256], [0.0, 6.022, -2.844], [0.0, 2.007, -2.844], [4.015, 6.022, -2.844], [4.015, 2.007, -2.844], [0.0, 0.0, -1.422], [0.0, 4.015, -1.422], [4.015, 0.0, -1.422], [4.015, 4.015, -1.422], [6.022, 0.0, -0.0], [6.022, 4.015, -0.0], [2.007, 0.0, -0.0], [2.007, 4.015, -0.0], [6.022, 6.022, 1.411], [6.022, 2.007, 1.411], [2.007, 6.022, 1.411], [2.007, 2.007, 1.411], [0.0, 6.022, 2.822], [0.0, 2.007, 2.822], [4.015, 6.022, 2.822], [4.015, 2.007, 2.822], [0.0, 0.0, 4.245], [0.0, 4.015, 4.245], [4.015, 0.0, 4.245], [4.015, 4.015, 4.245], [6.02, -0.003, 5.674], [6.022, 4.011, 5.678], [2.01, -0.004, 5.674], [2.008, 4.011, 5.679], [2.007, 2.001, 7.083], [2.006, 6.021, 7.084], [6.019, 6.021, 7.082], [6.02, 2.001, 7.083], [8.026, 6.05, 8.496], [8.029, 1.965, 8.497], [4.013, 1.969, 8.51], [4.014, 6.045, 8.51], [8.026, 4.008, 9.834], [4.013, 4.006, 9.857], [8.028, 8.022, 9.984], [4.013, 8.021, 9.989], [2.006, 8.011, 11.378], [6.019, 8.014, 11.379], [6.043, 3.998, 11.421], [1.986, 4.0, 11.424], [6.022, 6.156, 13.053], [1.995, 1.838, 13.053], [1.999, 6.177, 13.083], [6.017, 1.82, 13.083], [8.02, 3.994, 13.246], [4.0, 3.994, 13.31], [8.016, 1.939, 14.58], [8.027, 6.048, 14.58], [4.008, 6.081, 14.587], [4.005, 1.908, 14.587], [1.989, 0.004, 14.792], [6.027, 7.988, 14.793], [6.042, 4.043, 14.858], [1.967, 3.951, 14.862], [2.002, 1.986, 16.659], [6.013, 6.013, 16.658], [4.006, 8.012, 16.655], [8.021, 8.015, 16.663], [1.996, 6.0, 16.719], [6.012, 1.997, 16.719], [4.004, 4.002, 16.734], [8.015, 3.999, 16.754], [8.027, 1.978, 18.596], [4.013, 6.013, 18.588], [6.008, 8.009, 18.552], [1.993, 4.003, 18.597], [8.011, 6.014, 18.595], [3.995, 1.981, 18.587], [1.998, 8.013, 18.553], [6.009, 3.989, 18.599], [2.01, 6.01, 20.473], [6.021, 1.982, 20.473], [1.996, 1.989, 20.458], [6.007, 6.011, 20.459], [8.015, 8.022, 20.448], [3.999, 4.01, 20.46], [4.003, 7.997, 20.451], [8.017, 3.98, 20.466], [4.018, 2.005, 22.293], [8.032, 6.02, 22.293], [2.002, 8.013, 22.335], [6.016, 4.0, 22.34], [4.018, 6.0, 22.36], [8.033, 1.981, 22.36], [6.028, 8.011, 22.348], [2.013, 3.995, 22.353]]}, "structure_relaxed_in_r2scan": {"lattice_angstrom": [[8.029, 0.0, 0.0], [0.0, 8.029, 0.0], [0.192, 3.765, 38.11]], "species": ["Pt", "Pt", "Pt", "Pt", "Cu", "Cu", "Pt", "Pt", "Ga", "Ga", "Pt", "Pt", "Pt", "Pt", "Pt", "Pt", "Pt", "Pt", "Al", "Al", "Al", "Al", "As", "As", "As", "As", "Ga", "Ga", "Ga", "Ga", "As", "As", "As", "As", "Al", "Al", "Al", "Al", "As", "As", "As", "As", "Ga", "Ga", "Ga", "Ga", "As", "As", "As", "As", "Al", "Al", "Al", "Al", "As", "As", "As", "As", "Ga", "Ga", "Ga", "Ga", "As", "As", "As", "As", "Al", "Al", "Al", "Al", "As", "As", "As", "As", "Ga", "Ga", "Ga", "Ga", "As", "As", "As", "As", "Al", "Al", "Al", "Al", "Al", "Ga", "Pt", "Pt", "Pt", "Pt", "Pt", "Pt", "Pt", "Pt", "Cu", "Cu", "Pt", "Pt", "Pt", "Pt", "Pt", "Pt", "Pt", "Pt", "Pt", "Pt", "Pt", "Pt", "Pt", "Pt", "Cu", "Cu", "Pt", "Pt", "Pt", "Pt", "Pt", "Pt", "Pt", "Pt", "Pt", "Pt", "Pt", "Pt", "Pt", "Pt"], "cartesian_positions_angstrom": [[3.791, 4.248, -13.946], [7.81, 0.235, -13.943], [1.813, 2.201, -13.895], [5.831, 6.222, -13.896], [1.848, 6.217, -13.975], [5.86, 2.2, -13.979], [7.878, 4.304, -13.847], [3.865, 0.289, -13.849], [3.815, 2.305, -12.276], [7.835, 6.32, -12.274], [7.797, 2.201, -12.042], [3.789, 6.217, -12.04], [5.62, 3.98, -11.972], [1.613, 7.995, -11.963], [1.949, 4.114, -11.836], [5.959, 0.092, -11.83], [7.68, 4.67, -10.432], [3.67, 0.675, -10.419], [1.638, 2.097, -10.343], [5.66, 6.102, -10.34], [6.086, 2.128, -10.197], [2.071, 6.132, -10.196], [4.001, 6.118, -8.533], [8.013, 2.103, -8.531], [0.238, 6.036, -8.48], [4.255, 2.024, -8.469], [3.97, 4.101, -7.154], [7.982, 0.081, -7.16], [4.035, 0.036, -7.047], [0.021, 4.053, -7.05], [6.045, -0.002, -5.647], [5.995, 4.02, -5.694], [1.977, 0.004, -5.696], [2.029, 4.013, -5.647], [6.022, 6.022, -4.256], [6.022, 2.007, -4.256], [2.007, 6.022, -4.256], [2.007, 2.007, -4.256], [0.0, 6.022, -2.844], [0.0, 2.007, -2.844], [4.015, 6.022, -2.844], [4.015, 2.007, -2.844], [0.0, 0.0, -1.422], [0.0, 4.015, -1.422], [4.015, 0.0, -1.422], [4.015, 4.015, -1.422], [6.022, 0.0, 0.0], [6.022, 4.015, 0.0], [2.007, 0.0, 0.0], [2.007, 4.015, 0.0], [6.022, 6.022, 1.411], [6.022, 2.007, 1.411], [2.007, 6.022, 1.411], [2.007, 2.007, 1.411], [0.0, 6.022, 2.822], [0.0, 2.007, 2.822], [4.015, 6.022, 2.822], [4.015, 2.007, 2.822], [0.0, 0.0, 4.245], [0.0, 4.015, 4.245], [4.015, 0.0, 4.245], [4.015, 4.015, 4.245], [6.018, -0.002, 5.669], [6.021, 4.012, 5.671], [2.013, -0.003, 5.669], [2.009, 4.012, 5.671], [2.015, 2.003, 7.086], [2.013, 6.019, 7.088], [6.023, 6.02, 7.086], [6.022, 2.005, 7.087], [8.032, 6.056, 8.495], [8.035, 1.96, 8.49], [4.018, 1.979, 8.523], [4.02, 6.045, 8.519], [8.031, 4.004, 9.817], [4.018, 4.014, 9.888], [8.031, 8.024, 9.99], [4.018, 8.025, 9.995], [2.009, 8.028, 11.382], [6.024, 8.011, 11.386], [6.083, 4.0, 11.422], [1.965, 4.01, 11.426], [6.032, 6.153, 13.071], [2.0, 1.844, 13.074], [2.003, 6.183, 13.08], [6.028, 1.823, 13.084], [8.024, 3.996, 13.314], [3.995, 4.0, 13.389], [8.027, 1.921, 14.6], [8.034, 6.067, 14.608], [4.017, 6.103, 14.607], [4.014, 1.893, 14.616], [1.996, 0.006, 14.833], [6.038, 7.99, 14.836], [6.043, 4.035, 14.904], [1.969, 3.952, 14.923], [1.999, 1.983, 16.723], [6.01, 6.009, 16.717], [4.009, 8.01, 16.683], [8.03, 8.022, 16.699], [1.989, 6.012, 16.71], [6.018, 1.98, 16.708], [4.008, 4.005, 16.754], [8.011, 3.999, 16.77], [8.026, 1.988, 18.611], [4.013, 6.005, 18.598], [6.006, 8.007, 18.563], [1.991, 4.006, 18.605], [8.007, 6.01, 18.599], [3.998, 1.991, 18.587], [2.003, 8.018, 18.566], [6.012, 3.985, 18.612], [1.999, 6.007, 20.447], [6.011, 1.981, 20.447], [2.005, 1.996, 20.448], [6.009, 6.011, 20.448], [8.024, 8.011, 20.424], [4.005, 3.996, 20.445], [4.004, 8.011, 20.426], [8.02, 3.998, 20.456], [4.012, 2.0, 22.289], [8.02, 6.032, 22.289], [1.997, 8.005, 22.296], [6.01, 3.995, 22.301], [4.007, 6.003, 22.302], [8.028, 1.975, 22.302], [6.022, 8.015, 22.306], [2.007, 3.993, 22.312]]}}], "notes_on_the_results": {"why_null": "Values of interface_energy_J_per_m2 and interface_energy_with_no_reservoir_J_per_m2 that aren't known to be sound are left out.", "notes": ["in all of its cells the two crystals have mixed, so the interface isn't abrupt: the barrier there is that of the mixed layer found, and not of the contact's own crystal and face, and the interface energy includes the heat of that reaction, as far as this thin cell and short search let it go", "the search could add or remove atoms at the chemical potentials given, as if from a reservoir", "along (001) this ordered alloy is a stack of pure planes, and the search tried only three of each face's four endings, so which parent compound's layer meets the contact, and a surplus of up to a plane, may come from that limit or from only a slight preference"]}, "run_times": ["structure search with the learned potential PET-MAD, 2 runs (128 to 171 atoms): 655 to 1,025 s each on 16 vCPUs (AMD EPYC).", "r²SCAN relaxation of a contact's cell in our DFT code (171 atoms): 462 s on 32 vCPUs (AMD EPYC).", "r²SCAN single point of a contact's cell in our DFT code, 2 runs (128 to 171 atoms): 240 to 278 s each on 32 vCPUs (Intel Xeon).", "r²SCAN single point of the bulk semiconductor in our DFT code (4 atoms): 11 s on 16 vCPUs (Intel Xeon).", "r²SCAN single points of the bulk references in our DFT code, 4 runs (1 to 8 atoms): 5 to 10 s each on 8 vCPUs (AMD EPYC, Intel Xeon).", "r²SCAN single points of the bulk references in our DFT code, 3 runs (1 to 4 atoms): 4 to 7 s each on 16 vCPUs (AMD EPYC).", "r²SCAN relaxation of a contact's cell in our DFT code (128 atoms): 124 s on 16 vCPUs (AMD EPYC)."]}